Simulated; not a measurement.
{"formula": "Ni4PdAl5", "space_group": "P4/mmm", "property": "electric field gradients and quadrupole couplings", "method": {"name": "r²SCAN", "program": "our DFT code", "known_error": "In our tests on 74 crystals, 83 quadrupole couplings of various elements lay typically 10% from the measured ones, and within 25% four times in five, though small ones can be far off."}, "notes": ["The gradients are for atoms at rest. Vzz is the tensor's principal value of largest size. A coupling is the size of eQVzz/h, for the isotope's tabulated quadrupole moment Q (Stone, IAEA, INDC(NDS)-0833, 2021). A site's number counts its element's sites in the structure's order.", "The gradient at Pd is what is left of large parts that cancel. In our repeats of gradients over 0.3 × 10²¹ V/m² that passed our other checks, our DFT code's and VASP's sizes differed by over a quarter at 3 of 36 sites of Pd and 12 of 55 of Pt."], "caution": "Some of these results are doubtful; see the notes after them.", "structure": {"cell": {"a": 2.887, "c": 14.679}, "sites": [["Ni", "2g", 0, 0, 0.2102], ["Ni", "2g", 0, 0, 0.4039], ["Pd", "1a", 0, 0, 0], ["Al", "1d", 0.5, 0.5, 0.5], ["Al", "2h", 0.5, 0.5, 0.1136], ["Al", "2h", 0.5, 0.5, 0.3067]], "relaxed_in": "r²SCAN", "starting_structure": "a calculated one from the Alexandria database"}, "values": {"sites": {"Ni1": {"Vzz_1e21_V_per_m2": 0.11, "asymmetry": 0.0, "isotope": "61Ni", "quadrupole_coupling_size_MHz": 0.425, "highest_NQR_line_MHz": 0.212}, "Ni2": {"Vzz_1e21_V_per_m2": -0.23, "asymmetry": 0.0, "isotope": "61Ni", "quadrupole_coupling_size_MHz": 0.912, "highest_NQR_line_MHz": 0.456}, "Pd": {"Vzz_1e21_V_per_m2": 2.78, "asymmetry": 0.0, "isotope": "105Pd", "quadrupole_coupling_size_MHz": 44.4, "highest_NQR_line_MHz": 13.3}, "Al1": {"Vzz_1e21_V_per_m2": 0.06, "asymmetry": 0.0, "Vzz_axis": "along c", "isotope": "27Al", "quadrupole_coupling_size_MHz": 0.218, "highest_NQR_line_MHz": 0.065}, "Al2": {"Vzz_1e21_V_per_m2": -0.06, "asymmetry": 0.0, "Vzz_axis": "along c", "isotope": "27Al", "quadrupole_coupling_size_MHz": 0.215, "highest_NQR_line_MHz": 0.064}, "Al3": {"Vzz_1e21_V_per_m2": 0.01}}}, "ground_state": {"method": "r²SCAN", "program": "our DFT code", "energy_above_hull_meV_per_atom": 13, "magnetic_order": "none"}, "notes_on_the_results": {"notes": ["At Al1, a coarser mesh of k-points changes the gradient by 16%.", "By Löwdin's projections, Al1's p orbital along the axis of Vzz holds 0.82 electrons, and the two across it 0.83 each on average; Al2's p orbital along the axis of Vzz holds 0.80 electrons, and the two across it 0.79 each on average; Al3's p orbital along the axis of Vzz holds 0.82 electrons, and the two across it 0.82 each on average. These counts move charge from anions to cations, so they compare only between sites with like neighbours, and to about 0.03 electron. In our tests an imbalance of under 0.2 electron followed the gradient poorly.", "The gradient at Ni1 and Ni2 is less sure than the known error says. In our repeats of gradients over 0.3 × 10²¹ V/m² that passed our other checks, our DFT code's and VASP's sizes differed by over a quarter at 17 of 48 sites of Ni and 12 of 44 of Ir, against 4% of all others.", "At Ni1, Ni2 and Pd, a coarser mesh of k-points may change the gradient by up to a quarter, or by 0.04 × 10²¹ V/m² where it is small.", "At Al3 the asymmetry comes out as 0.00, with Vzz along c, and 27Al's coupling and highest NQR line as 0.052 and 0.016 MHz. Only Vzz is given as a value, and it shows only that the gradient is near zero, since in a metal so small a one may be mostly the k-mesh's noise."]}, "run_times": {"this_property": ["Our DFT code, r²SCAN single point with electric field gradients (10 atoms, 3,136 k-points): 24 s on 16 vCPUs (AMD EPYC).", "Our DFT code, r²SCAN single point with electric field gradients (10 atoms, 1,452 k-points): 30 s on 4 vCPUs (AMD EPYC).", "Our DFT code, r²SCAN single point (10 atoms, 864 k-points): 23 s on 4 vCPUs (AMD EPYC).", "Together these used 9.9 vCPU-minutes."]}}